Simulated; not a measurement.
{"formula": "BaSiN2", "space_group": "Cmce", "property": "lattice thermal conductivity", "of": {"temperature_K": 300}, "method": {"name": "the phonons' Boltzmann equation with three-phonon, four-phonon and isotope scattering, and wave-like tunnelling between branches, on forces from r²SCAN", "program": "The DFT code, phono3py 4.13 and FourPhonon 1.3, with our own scripts for the force constants", "known_error": "In our test of r²SCAN near 300 K on 44 crystals that are bonded in three dimensions, it lay typically 13% above single crystals' measured values and 50% above polycrystals', and one in ten was off by a factor of 2."}, "notes": ["The conductivity is a mean over directions, for the perfect lattice as it is at 0 K, whether or not that survives to this temperature.", "The force constants were fitted to the forces in 86 randomly displaced supercells, with Born charges found by perturbation theory with r²SCAN.", "The strongest bonds set the cubic forces' share, which says little of a loosely held atom.", "The carriers' medians are weighted by the heat that each mode carries, and that of the free path needn't be the product of the other two. These medians follow whichever modes still carry the heat, so more scattering can raise them.", "The carriers' speed along a direction is only its part that way, and the figures that name no direction are of the mean.", "Branches are counted from the lowest at each wavevector.", "The phonons' mesh has 630 wavevectors, and a listed mode's share of the heat is that of all its equivalent wavevectors together. The modes nearest Γ also stand for the longer waves that the mesh misses, so their shares, and those of the lowest frequencies, depend on the mesh.", "Tunnelling between branches is in the conductivity, and is left out of the shares of the heat and of the medians.", "The grains' walls are taken to scatter every phonon. The values by axis within one grain have the bulk crystal's tunnelling.", "Wavevectors q are in the reciprocal axes of the conventional cell. After ≡ comes the shortest equivalent one.", "The remaining notes are on the crystal's structure and ground state.", "The gap in r²SCAN is typically 20 to 30% too narrow, by our tests."], "structure": {"cell": {"a": 5.612, "b": 11.447, "c": 7.594}, "sites": [["Ba", "8f", 0, 0.1639, 0.0639], ["Si", "8f", 0, 0.0487, 0.6402], ["N", "8e", 0.25, 0.4045, 0.25], ["N", "8f", 0, 0.1012, 0.4201]], "relaxed_in": "r²SCAN", "starting_structure": "a measured one from the Crystallography Open Database"}, "values": {"conductivity_W_per_m_K": 7.6, "conductivity_by_axis_W_per_m_K": {"a": 10, "b": 3.8, "c": 9.1}, "isotopically_pure_conductivity_W_per_m_K": 7.7, "conductivity_in_100_nm_grains_W_per_m_K": 5.4, "conductivity_by_axis_within_one_100_nm_grain_W_per_m_K": {"a": 7.3, "b": 2.2, "c": 6.8}, "frequency_below_which_heat_is_carried_in_100_nm_grains_cm-1": {"50%": 115, "90%": 480}, "percent_of_heat_by_the_lowest_three_branches_in_100_nm_grains": 40, "lattice_thermal_diffusivity_mm2_per_s": 4.0, "isochoric_heat_capacity_MJ_per_m3_K": 1.9, "heat_carriers": {"median_free_path_nm": 31, "median_speed_km_per_s": 2.8, "median_lifetime_ps": 12, "percent_of_heat_capacity_that_carries_half_the_heat": 2.2}, "heat_carriers_along_the_best_direction": {"median_speed_km_per_s": 2.5, "median_lifetime_ps": 8.8, "percent_of_heat_capacity_that_carries_half_the_heat": 1.9}, "heat_carriers_along_the_worst_direction": {"median_speed_km_per_s": 1.8, "median_lifetime_ps": 24, "percent_of_heat_capacity_that_carries_half_the_heat": 0.32}, "frequency_below_which_heat_is_carried_cm-1": {"50%": 63, "90%": 403}, "percent_of_heat_by_frequency_cm-1": {"0 to 100": 61, "100 to 200": 8, "200 to 300": 9, "300 to 400": 11, "400 to 500": 4, "500 to 600": 3, "over 600": 3}, "percent_of_heat_by_branch": {"1": 22, "2": 18, "3": 15, "4": 1, "5": 2, "6": 1, "7 to 48": 40}, "modes_that_carry_the_most_heat": [{"branch": 3, "at": "q = (1/9, 1/5, 1/7)", "equivalent_wavevectors": 8, "frequency_cm-1": 56, "speed_km_per_s": 4.9, "lifetime_ps": 22, "percent_of_heat": 2.1}, {"branch": 3, "at": "q = (1/9, 1/5, 0)", "equivalent_wavevectors": 4, "frequency_cm-1": 50, "speed_km_per_s": 5.8, "lifetime_ps": 25, "percent_of_heat": 1.9}, {"branch": 3, "at": "q = (1/9, 0, 0)", "equivalent_wavevectors": 2, "frequency_cm-1": 47, "speed_km_per_s": 6.4, "lifetime_ps": 30, "percent_of_heat": 1.9}, {"branch": 3, "at": "q = (1/9, 0, 1/7)", "equivalent_wavevectors": 4, "frequency_cm-1": 52, "speed_km_per_s": 5.4, "lifetime_ps": 26, "percent_of_heat": 1.9}, {"branch": 3, "at": "q = (0, 1/5, 0)", "equivalent_wavevectors": 2, "frequency_cm-1": 29, "speed_km_per_s": 4.9, "lifetime_ps": 56, "percent_of_heat": 1.7}, {"branch": 3, "at": "q = (0, 1/5, 1/7)", "equivalent_wavevectors": 4, "frequency_cm-1": 45, "speed_km_per_s": 5.2, "lifetime_ps": 25, "percent_of_heat": 1.5}, {"branch": 3, "at": "q = (0, 0, 1/7)", "equivalent_wavevectors": 2, "frequency_cm-1": 39, "speed_km_per_s": 6.1, "lifetime_ps": 27, "percent_of_heat": 1.4}, {"branch": 1, "at": "q = (1/9, 1/5, 1/7)", "equivalent_wavevectors": 8, "frequency_cm-1": 29, "speed_km_per_s": 2.9, "lifetime_ps": 37, "percent_of_heat": 1.3}], "heat_capacity_weighted_anharmonic_linewidth_percent_of_frequency": 1.3, "cubic_forces_at_classical_thermal_displacements_percent_of_harmonic": 13, "four_phonon_percent_of_heat_carrying_phonons_scattering": 5, "tunnelling_percent_of_conductivity": 3}, "ground_state": {"method": "r²SCAN", "program": "dft", "energy_above_hull_meV_per_atom": 0, "magnetic_order": "none"}, "notes_on_the_results": {"notes": ["The conductivity would be 6% higher without four-phonon scattering, and 2% lower in the relaxation-time approximation.", "Our own correction for the longest sound waves, which phono3py's mesh samples poorly, gives 10% of the conductivity.", "Tunnelling isn't calculated again for the mean values without four-phonon scattering, with one isotope of each element and in grains, but is held at 0.23 W/(m K).", "By the fitted force constants, the lowest optical mode at Γ is 78 cm⁻¹, moving the atoms mostly along a, with 94% of its kinetic energy on Ba; and the lowest mode of the waves that double the cell, at the zone-boundary point q = (1, 0, 0) ≡ (0, 1, 0), is 45 cm⁻¹, moving the atoms mostly along c, with 73% of its kinetic energy on Ba, 14% on Si and 13% on N.", "A separate calculation of its harmonic spectrum, by frozen waves, found no imaginary mode at its own wavevectors."]}, "run_times": {"this_property": ["Drawing of randomly displaced supercells: 2 s on 4 vCPUs (Intel Xeon).", "r²SCAN single point, 66 runs: from 7 s (48 atoms, 2×2×2 k-mesh) to 18 s (80 atoms, 6 k-points) on 16 vCPUs (AMD EPYC), summing to 12 min.", "r²SCAN single point, 24 runs: from 14 s (48 atoms, 4 k-points) to 23 s (64 atoms, 4 k-points) on 4 vCPUs (AMD EPYC), summing to 8.0 min.", "r²SCAN DFPT permittivity and Born charges with their ground state (16 atoms, 45 k-points, further k-points of its own for the field's response): 13 s on 16 vCPUs (AMD EPYC).", "phono3py and FourPhonon, phonon Boltzmann transport with three-phonon scattering and randomly sampled four-phonon processes, after a fit of force constants to given forces (16 atoms, 630 three-phonon q-points): 4.5 min on 16 vCPUs (AMD EPYC).", "Together these used 5.1 vCPU-hours."]}}